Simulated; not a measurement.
{"formula": "ZrP2O7", "space_group": "Pnnm", "property": "point defect", "of": {"defect": "Zr vacancy"}, "method": {"name": "r²SCAN supercell at one k-point, searched from several starting structures in PBEsol, corrected for its size, and set against HSE06's band edges", "program": "VASP 6.6.1, with our DFT code for the band edges and the permittivity, and pydefect 0.10.1 for the correction"}, "notes": ["Charges from +4 to −4 were calculated, in a supercell of 80 atoms whose images lie 10.9 Å apart. There, at one mean-value k-point, away from Γ, VASP relaxed 50 defect structures with PBEsol, and then, with r²SCAN, the best at each charge that the defect held. A relaxation stops, often at its first step in the second functional, once it is predicted to gain under 4 meV more in the first or 8 meV in the second, and that gain is counted. One that runs out of steps may have up to 50 meV left. The size correction (after Kumagai and Oba) uses a static permittivity of 7.8 to 8.3 by axis.", "Each charge's spin was chosen at a k-point that splits degenerate levels, and in PBEsol unless another came close there, so a higher one may be the true one.", "The remaining notes are on the crystal's structure and ground state.", "A real form can lie above another if it is made at high pressure or temperature. DFT can also misrank two forms, as r²SCAN puts rutile above anatase, and hcp Co above bcc.", "The gap in r²SCAN is typically 20 to 30% too narrow, by our tests."], "caution": "Some of these results are doubtful; see the notes after them.", "structure": {"cell": {"a": 6.797, "b": 8.482, "c": 5.442}, "sites": [["Zr", "2a", 0, 0, 0], ["P", "4g", 0.1889, 0.3932, 0], ["O", "2c", 0, 0.5, 0], ["O", "4g", 0.1189, 0.2242, 0], ["O", "8h", 0.198, 0.933, 0.2691]], "relaxed_in": "r²SCAN", "starting_structure": "a measured one from the Crystallography Open Database"}, "values": {"stable_charges": null, "transition_levels": null, "formation_energy_with_fermi_level_at_valence_band_top_eV": null, "formation_energy_with_fermi_level_in_mid_gap_eV": null}, "ground_state": {"method": "r²SCAN", "program": "our DFT code", "energy_above_hull_meV_per_atom": 19, "magnetic_order": "none"}, "notes_on_the_results": {"notes": ["The perfect crystal gains by a distortion that a defect or a carrier set off in another calculation, so it is probably unstable at 0 K, and these numbers are for the undistorted form.", "The band edges are HSE06's, by our DFT code, 6.1 eV apart. Aligned by the mean electrostatic potential, HSE06's valence-band top lies 0.82 eV below r²SCAN's, and its conduction-band bottom 0.35 eV above r²SCAN's, whose gap is 4.90 eV with the supercell's settings. Unless it is said below, a deep level stays put while those edges move, so its depth changes by that edge's shift.", "The defect's levels aren't settled, since at a charge of +4 the whole cell rearranged. Started from the same rearrangement, the perfect supercell gains nothing that matters in PBEsol, so the rearrangement is the defect's own, and reaches too far for this cell.", "The study goes on without counting those runs of the defect, so none of the numbers below is settled. That leaves no calculated state at a charge of +4, though one there may be stable. It may lie far lower, so any formation energy below may be far too high, and any charge beyond those that were calculated is a guess. As the Fermi level rises through the gap, the defect's charge goes from 0 to −1, then −3, then −4. (0/−1) isn't settled: at a charge of 0, a further hole may well be held like the one before it, but this method can't show by how much. (−1/−3) isn't settled: it comes out 2.09 eV above the valence-band top and 3.98 eV below the conduction-band bottom, but would move towards the trapped hole's level by as much as that one is too deep, divided by its change of charge. The crossing (−1/−4) doesn't depend on that, and lies 2.82 eV above the valence-band top. (−3/−4) lies 4.27 eV above the valence-band top and 1.80 eV below the conduction-band bottom: its hole traps itself on a single O (one with 1 P neighbour). That comes from the closed shell's own orbital, counted from the band edge, which avoids the self-interaction that spreads such a carrier. This level moves with that edge, so HSE06's shift is no part of its depth. It isn't known whether the defect can turn positive.", "At a charge of −4, its 6 nearest O (at first 2.07 Å away) move about 0.45 Å outwards. At a charge of −1, with three unpaired electrons and 69% of the atoms' spin on six O, its 6 nearest O (at first 2.07 Å away) move about 0.3 Å outwards. At a charge of −3 the defect has the trapped hole. 81% of its orbital is on one O, with 10% on another O nearby. The first O's bond to P, of 1.45 Å, lengthens by 0.10 Å.", "Formation energy, not settled: 6.04 eV with the Fermi level in mid-gap (10.72 eV or less at the valence-band top and −4.87 eV at the conduction-band bottom), under the conditions of growth that favour the defect most, with a chemical potential, counted from the element at 0 K, of −10.78 eV for Zr, in equilibrium with O₂ gas at 1000 K and 1 bar and solid ZrP₄O₁₂ from the Materials Project. Under the conditions that favour it least, it costs 5.68 eV more. Where the energy is below zero, the defect would form until it had moved the Fermi level.", "At a charge of −1 the defect can capture an electron from the conduction-band bottom, which frees 3.81 eV. Its luminescence isn't settled, since its levels aren't, so these numbers are only for information. The atoms then move, by 0.7 amu^½ Å in mass-weighted distance, and give 0.56 eV to phonons, so the emission peaks at 3.24 eV. Of that relaxation, 0.38 eV is the correction for the cell's size, mostly for the ions' polarisation beyond it. The motion and its forces are only those within the cell. By the forces that set off that motion, the phonons' mean energy is 106 meV, and so the Huang–Rhys factor is 5.3. That makes the band 0.58 eV wide at half its height in the cold, and 0.59 eV at 300 K. The two states' parabolas cross 4.7 eV up, which is the classical barrier to capture without light. Any error in HSE06's gap passes into these energies. This capture is at the level (−1/−2), 2.26 eV above the valence-band top and 3.81 eV below the conduction-band bottom. That isn't among the levels above, since the state at a charge of −2 misses being stable by 0.17 eV where it comes nearest. In that state, with two unpaired electrons and 69% of the atoms' spin on six O, its 6 nearest O (at first 2.07 Å away) move about 0.35 Å outwards.", "At a charge of +4, +2, 0 and −2 at least one starting structure didn't settle, or rearranged the whole cell, and is left out. At a charge of −2 or above, the vacancy's holes can bond the anions around it in many ways. So further starting structures brought those anions together, or moved one towards the empty site. The most promising new structures, if any, were also relaxed in r²SCAN, and count where it finds them clearly lower. A still lower one isn't ruled out.", "These further numbers aren't settled. States at a charge of +3, +1 and 0 aren't counted, since this method can't put a further, loosely held hole on the same footing as the trapped first one. If they are counted, then by r²SCAN's own states, at +3, +2, +1, 0, −1, −2, −3 and −4, without the trapped one, (+3/+1) lies 0.53 eV above the valence-band top, (+1/0) lies 1.31 eV above the valence-band top and (0/−1) lies 1.40 eV above the valence-band top.", "The remaining notes are on the crystal's structure and ground state.", "Its volume ends 6% larger than in the measured structure from which it began, which is beyond the usual error.", "The crystal lies 19 meV per atom above another structure of this formula, one built by analogy with a form of HfP₂O₇, in space group P2_1/c."], "on_the_method": {"known_error": "This sort of defect wasn't checked systematically, but donors' levels deeper than 0.1 eV were 0.4 eV from measured ones on average, and anion vacancies' 0.6 eV; formation energies were 0.5 eV off for Schottky and Frenkel pairs, nearly all in halides, and a like calculation of neutral oxygen vacancies was 0.8 eV off."}}, "run_times": {"this_property": ["Our DFT code, r²SCAN single point (20 atoms, 36 k-points): 9 s on 4 vCPUs (Intel Xeon).", "Our DFT code, HSE06 single point with band energies (20 atoms, 24 k-points, bands at 3 k-points): 65 s on 16 vCPUs (Intel Xeon).", "Our DFT code, r²SCAN single point with band energies (20 atoms, 90 k-points, bands at 4 k-points): 20 s on 4 vCPUs (Intel Xeon).", "Our DFT code, r²SCAN DFPT Γ-point phonons, permittivity and Born charges with their ground state (20 atoms, 36 k-points, further k-points of its own for the field's response): 35 s on 16 vCPUs (AMD EPYC).", "pydefect, finite-size charge corrections, 55 runs: 1 to 4 s each on 4 vCPUs, summing to 2.2 min.", "Its runs, timed or not, include those on the perfect crystal, and any on an element, but not those behind its hull of competing phases."]}}